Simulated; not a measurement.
{"formula": "Li14MgSi4", "space_group": "I-42d", "property": "refractive index and optical absorption", "method": {"name": "r²SCAN by independent particles, moved to HSE06's gap, without excitons, local fields, phonons or spin–orbit coupling", "program": "dft", "known_error": "In our tests on 54 crystals with direct gaps over 1.2 eV, it missed the refractive index measured below the gap by 3% on average, while Abbe numbers were about a quarter too high, and absorption near the edge was often only half the measured."}, "notes": ["Coordinates of k are in the reciprocal axes of the conventional cell."], "caution": "The crystal's structure or ground state is in some doubt; see the notes after the results.", "values": {"refractive_index_at_long_wavelengths": 4.0, "electronic_permittivity": 16.0, "refractive_index_at_589_nm": 4.14, "refractive_index_at_589_nm_by_polarisation": {"across c": 4.2, "along c": 4.01}, "birefringence_at_long_wavelengths": 0.062, "birefringence_at_589_nm": 0.193, "abbe_number": null, "onset_of_direct_absorption_at_1_per_μm_eV": 0.6, "onset_above_band_gap_eV": 0.21, "onset_of_direct_absorption_at_10_per_μm_eV": 1.14, "direct_absorption_at_589_nm_per_μm": 44, "efficiency_of_an_ideal_solar_cell_0.5_μm_thick_by_direct_absorption_percent": 8.0}, "structure": {"cell": {"a": 10.663, "c": 10.663}, "sites": [["Li", "8d", 0.3759, 0.25, 0.125], ["Li", "16e", 0.0378, 0.6268, 0.0185], ["Li", "16e", 0.0998, 0.6266, 0.6646], ["Li", "16e", 0.155, 0.2165, 1.0001], ["Mg", "4a", 0, 0, 0], ["Si", "16e", 0.0407, 0.704, 0.4176]], "relaxed_in": "r²SCAN", "starting_structure": "a calculated one from the Materials Project"}, "ground_state": {"method": "r²SCAN", "program": "dft", "energy_above_hull_meV_per_atom": 0, "magnetic_order": "none"}, "notes_on_the_results": {"notes": ["Every transition is moved up by 0.13 eV, which makes the least direct gap 0.51 eV, as in HSE06. The band gap in HSE06 is 0.39 eV, and without phonons nothing is absorbed between the two.", "The transition across r²SCAN's least direct gap, at a point near k = (0, 0, 0.26), is weak: its Kane energy 2|p|²/m is 0.11 eV, as a mean over polarisations (0.16 across c and 0.00 along c). That is summed over the 2 transitions within about 0.03 eV of the lowest. The first transition at that point whose mean Kane energy is 1 eV or more lies 0.85 eV higher.", "The polarisations' onsets lie close together: their spread, from where one reaches 1 per μm to where all do, is 0.05 eV.", "Up to 8 eV, the mean ε₂, smoothed by 0.1 eV, has peaks of 20 at 2.3 eV and 14 at 4.0 eV.", "Light of 589 nm lies above the direct gap, so the index there is the real part of a complex one, which we haven't tested and which can change fast with the wavelength. The mean index doesn't rise from 656 nm to 486, where it is 4.12 and 2.93, so it has no Abbe number.", "Sunlight (AM1.5G) offers 67.0 mA/cm² above the band gap of 0.39 eV, of which a film 500 nm thick on a mirror, with no reflection at its front, absorbs 59.1 by direct transitions. With only the radiative loss of a perfect absorber with that gap, a film's efficiency would be 8.0%.", "The onsets share the error of HSE06's gap. In our tests on 27 semiconductors to which it gave under 1 eV, HSE06 missed the measured gap by 0.2 eV on average.", "The remaining notes are on the crystal's structure and ground state.", "In r²SCAN, a gap as narrow as this crystal's is often half the real one, or less."]}, "run_times": {"this_property": ["HSE06 single point with band energies, 3 runs (38 atoms, 3×3×3 k-mesh): from 78 s (bands at 8 k-points) to 2.0 min (bands at 11 k-points) on 16 vCPUs, summing to 5.1 min.", "r²SCAN single point with independent-particle optics (38 atoms, 4×4×4 k-mesh, 192 bands, k·p interpolation between the k-points): 35 s on 16 vCPUs (AMD EPYC).", "r²SCAN single point with independent-particle optics (38 atoms, 4×4×4 k-mesh, 1 k-point for the optics, 45 empty bands): 15 s on 16 vCPUs (AMD EPYC).", "Together these used 95 vCPU-minutes."]}}